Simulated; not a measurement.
{"formula": "Ba6SnNb4O18", "space_group": "R-3m", "property": "point defect", "of": {"defect": "Sn on Nb's site", "site": ["Nb", "6c", 0, 0, 0.2762]}, "method": {"name": "HSE06 supercell at one k-point, with the atoms held where r²SCAN left them after a search in PBEsol, and corrected for its size", "program": "VASP 6.6.1, with our DFT code for the band gap and the permittivities, and pydefect 0.10.1 for the correction", "known_error": "This sort of defect wasn't checked systematically, but donors' levels deeper than 0.1 eV were 0.3 eV from measured ones on average, and anion vacancies' 0.5 eV; it binds localised holes less deeply than our study in r²SCAN, by up to 2 eV in the widest gaps."}, "notes": ["This Sn has no valence electron left to give once the defect's charge is −1, so at +1 the further holes are on the host's atoms. Only the nearest neighbours are listed, so longer bonds may be left out.", "The remaining notes are on the crystal's structure and ground state.", "In a wide-gap oxide of Ti, V, Nb, Ta, Mo or W, the gap in r²SCAN is typically 0 to 15% below the measured edge of absorption, by our tests."], "caution": "Some of these results are doubtful; see the notes after them.", "values": {"host_band_gap_eV": 4.76, "stable_charges": [1, 0, -1], "further_charges_may_be_stable": true, "transition_levels": [{"charges": "+1/0", "above_valence_band_eV": 0.3, "below_conduction_band_eV": 4.47}, {"charges": "0/-1", "above_valence_band_eV": 0.54, "below_conduction_band_eV": 4.22}]}, "structure": {"cell": {"a": 5.816, "c": 42.607}, "sites": [["Ba", "6c", 0, 0, 0.086], ["Ba", "6c", 0, 0, 0.1864], ["Ba", "6c", 0, 0, 0.3614], ["Sn", "3a", 0, 0, 0], ["Nb", "6c", 0, 0, 0.2762], ["Nb", "6c", 0, 0, 0.4492], ["O", "18h", 0.1635, 0.8365, 0.6944], ["O", "18h", 0.1636, 0.8364, 0.2521], ["O", "18h", 0.1634, 0.8366, 0.5313]], "relaxed_in": "r²SCAN", "starting_structure": "a calculated one from the Materials Cloud three-dimensional crystals database, as copied in the data set Massive Atomic Diversity"}, "ground_state": {"method": "r²SCAN", "program": "our DFT code", "energy_above_hull_meV_per_atom": 0, "magnetic_order": "none"}, "notes_on_the_results": {"notes": ["Charges from +1 to −1 were calculated, in a supercell of 87 atoms whose images lie 10.1 Å apart. There, at one mean-value k-point, away from Γ, VASP relaxed ten defect structures with PBEsol, and then, with r²SCAN, the best at each charge that the defect held. A relaxation stops, often at its first step in the second functional, once it is predicted to gain under 4 meV more in the first or 8 meV in the second, and that gain is counted. One that runs out of steps may have up to 50 meV left. The size correction (after Kumagai and Oba) uses a static permittivity of 20 to 37 by axis. Of two sites it is on the one that is lowest at a charge of −1, by 0.98 eV in PBEsol. Its other charges were started only there, and on another site its levels may differ.", "VASP then ran HSE06 on three of the defect's structures and on the perfect cell, with the atoms held. Those are the states that were stable in r²SCAN or might become so, and the hybrid hasn't tested any other charge. The valence-band top is the perfect cell's highest level, moved by r²SCAN's step from its k-point to the true top, and the gap of 4.8 eV is HSE06's by our DFT code. These values leave out spin–orbit coupling, which narrows the ground state's gap by 0.02 eV.", "As the Fermi level rises through the gap, the defect's charge goes from +1 to 0, then −1. (+1/0) lies 0.30 eV above the valence-band top and 4.47 eV below the conduction-band bottom. (0/−1) lies 0.54 eV above the valence-band top and 4.22 eV below the conduction-band bottom.", "Counting from the valence-band top, the study from r²SCAN's energies, in the same gap, has (0/−1) at 0.79 eV. That study's energy at a charge of 0 isn't plain r²SCAN's, whose self-interaction tends to spread a carrier. The trapped hole's energy is taken from its orbital, as calculated in the same structure without that carrier.", "At a charge of −1, it has 6 O at 2.05 to 2.09 Å, where Nb had 6 O at 1.94 to 2.07 Å. At a charge of 0, with one unpaired electron and 84% of the atoms' spin on two O, it has 6 O at 2.03 to 2.11 Å, where Nb had 6 O at 1.94 to 2.07 Å. At a charge of +1, it has 6 O at 1.97 to 2.09 Å, where Nb had 6 O at 1.94 to 2.07 Å, and lies 0.3 Å off the site, and 2 O atoms have moved 0.6 to 0.8 Å off their sites.", "At a charge of 0, HSE06 leaves a force of 0.7 eV/Å, net of any in the perfect cell, on an atom, so that state might gain up to some tenths of an eV by relaxing. With self-interaction taken out, the study in r²SCAN traps a hole 0.79 eV from the valence-band top, at a charge of 0. Methods can differ by half an eV or more on such a carrier, even on one structure.", "No starting structure put a second hole into the first one's distortion, so a state with two may lie lower than any here, which would deepen its level or add one.", "In the study in r²SCAN, the last hole at a charge of +1 is bound hardly more deeply, if at all, than one that traps itself in the perfect crystal, which gains 0.61 eV with its self-interaction avoided. So it may belong or pass to the host, and that charge may not be stable. In such a compound of Nb, HSE06's gap may be too wide as well as too narrow, and the levels' depths err with it."]}, "run_times": {"this_property": ["Our DFT code, r²SCAN single point (29 atoms, 32 k-points): 14 s on 4 vCPUs (AMD EPYC).", "Our DFT code, HSE06 single point with band energies (29 atoms, 16 k-points, bands at 5 k-points): 3.0 min on 16 vCPUs (AMD EPYC).", "Our DFT code, r²SCAN single point with band energies (29 atoms, 50 k-points, bands at 4 k-points): 18 s on 4 vCPUs (AMD EPYC).", "Our DFT code, r²SCAN DFPT Γ-point phonons, permittivity and Born charges with their ground state (29 atoms, 32 k-points, further k-points of its own for the field's response): 1.8 min on 16 vCPUs (AMD EPYC).", "pydefect, finite-size charge corrections, 16 runs: 2 to 3 s each on 4 vCPUs (AMD EPYC), summing to 42 s.", "Its runs, timed or not, include those on the perfect crystal, and the semilocal search for the defect's structures."]}}